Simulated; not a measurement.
{"formula": "Ni4Ta2O9", "space_group": "P-3c1", "property": "magnetic ground state among collinear orders", "method": {"name": "r²SCAN+U (U = 2.4 eV on Ni)", "program": "dft", "known_error": "On oxides and halides with a U in our tests, it told rightly whether a magnet has a net moment or is an antiferromagnet in 158 of 184, missed measured ordered moments by 0.3 μB on average, and gave an order to 10 of 11 that really have none. Its competing phases and elements may have used any of our builds. Put on one zero, their energies agreed within 0.13 meV per atom in nine of ten, but about one magnetic run in fifty ended in another state."}, "notes": ["The moments are spins alone, and a site's is that within a sphere whose radius is about 0.4 of its atom's shortest bond.", "A label such as Ni1 counts that element's sites, in the structure's order.", "The values with spin–orbit coupling rest on a further run, with no atom moved and the spins started along c. All the others leave it out.", "In our tests on oxides of divalent Mn or Ni, the gap in r²SCAN with a U was mostly too narrow, by up to 1.8 eV."], "caution": "Some of these results are doubtful; see the notes after them.", "values": {"magnetic_order": "antiferromagnetic", "kind_of_order_is_decided_in_this_method": true, "net_moment_μB_per_formula_unit": 0.0, "site_moments_μB": {"Ni1": [1.7, -1.7], "Ni2": [1.68, -1.68], "O2": [0.03, -0.03]}, "with_spin_orbit": {"sizes_of_spin_moments_μB": {"Ni": 1.69}}, "without_it_on_the_same_k_points": {"sizes_of_spin_moments_μB": {"Ni": 1.69}}, "list_of_orders": [{"order": "the ground state's order (spins opposed in none of the Ni1–Ni2 pairs at 2.79 Å, all of the Ni1–Ni1 pairs at 2.97 Å, all of the Ni2–Ni2 pairs at 3.45 Å and all of the Ni1–Ni2 pairs at 3.83 Å)", "energy_meV_per_magnetic_atom": -7.3}, {"order": "spins opposed in none of the Ni1–Ni2 pairs at 2.79 Å, all of the Ni1–Ni1 pairs at 2.97 Å, none of the Ni2–Ni2 pairs at 3.45 Å and all of the Ni1–Ni2 pairs at 3.83 Å", "energy_meV_per_magnetic_atom": -6.3}, {"order": "spins opposed in 1/4 of the Ni1–Ni2 pairs at 2.79 Å, all of the Ni1–Ni1 pairs at 2.97 Å, half of the Ni2–Ni2 pairs at 3.45 Å and 3/4 of the Ni1–Ni2 pairs at 3.83 Å", "energy_meV_per_magnetic_atom": -5.5}, {"order": "spins opposed in all of the Ni1–Ni2 pairs at 2.79 Å, none of the Ni1–Ni1 pairs at 2.97 Å, none of the Ni2–Ni2 pairs at 3.45 Å and all of the Ni1–Ni2 pairs at 3.83 Å", "energy_meV_per_magnetic_atom": -3.9}, {"order": "parallel spins", "energy_meV_per_magnetic_atom": 0}]}, "structure": {"cell": {"a": 5.105, "c": 14.093}, "sites": [["Ni", "4d", "1/3", "2/3", 0.0121], ["Ni", "4d", "1/3", "2/3", 0.3139], ["Ta", "4c", 0, 0, 0.1433], ["O", "6f", 0.2907, 0, 0.25], ["O", "12g", 0.0228, 0.3458, 0.9161]], "relaxed_in": "r²SCAN+U (U = 2.4 eV on Ni)", "starting_structure": "a calculated one from the Alexandria database"}, "ground_state": {"method": "r²SCAN+U", "program": "dft", "energy_above_hull_meV_per_atom": 17}, "notes_on_the_results": {"notes": ["By their coarse meshes of k-points, the list's energies can be several meV off.", "Spins are parallel out to 2.79 Å, and opposed in all of the Ni1–Ni1 pairs at 2.97 Å and in all of the Ni2–Ni2 pairs at 3.45 Å. The spins form alternating (100) layers, 1.5 to 2.9 Å apart.", "This is the lowest state found from 53 collinear starts. The list's distances and energies, per Ni, are from rougher runs with fewer k-points, on the structure relaxed from parallel spins. With the full k-points, and relaxed only where that promised a gain, this state lies 7.3 meV per Ni below parallel spins. Relaxing this order promised next to no gain, so its structure is the one to which the parallel start relaxed. The list leaves out further states, from −5.4 up."]}}